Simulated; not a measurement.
{"formula": "YFe2Si2B", "space_group": "P4/mmm", "property": "magnetocrystalline anisotropy and orbital moments", "method": {"name": "r²SCAN with spin–orbit coupling, in the projected form, by second variation, summed by tetrahedra, without the spins' canting", "program": "dft", "known_error": "On 20 ferromagnetic metals in our tests, given their measured structures and orders, it had the measured easy direction for 16 and the anisotropy constant within a factor of two for 10, but another order can reverse its sign. r²SCAN has no unique form for spins that can tilt. On 60 random magnets with small cells, in the DFT code but with smearing, older PAW data and coarser k-meshes, the spin–orbit part in its multicollinear form, which we trust less, differed from the projected form's by a median of 21%, and had the other sign for 6."}, "notes": ["The anisotropy is for 0 K, and includes the dipolar energy. We haven't tested the orbital moments against measurements.", "The remaining notes are on the crystal's structure and ground state.", "r²SCAN puts the magnetic metals Cr, Fe and Co too low in energy beside many of their compounds, so one that has been made can seem unstable, most of all where that element is among its competing phases.", "r²SCAN can give a metal moments that are too large, or that the real one lacks, and can choose the wrong order."], "values": {"anisotropy_constant_MJ_per_m3": -0.15, "anisotropy_energy_meV_per_magnetic_atom": -0.038, "easy_plane_at_right_angles_to": "c", "direction_is_clear_of_the_k_point_error": true, "field_that_turns_it_out_of_the_plane_T": 0.77, "spin_magnetisation_T": 0.49, "orbital_moments_μB": {"spins along c": {"Y": 0.004, "Fe": 0.029, "Si": -0.002, "B": -0.003}, "spins along a": {"Y": 0.009, "Fe": 0.046, "Si": -0.002, "B": 0.001}}}, "structure": {"cell": {"a": 3.956, "c": 5.169}, "sites": [["Y", "1a", 0, 0, 0], ["Fe", "2e", 0, 0.5, 0.5], ["Si", "2h", 0.5, 0.5, 0.2326], ["B", "1b", 0, 0, 0.5]], "relaxed_in": "r²SCAN", "starting_structure": "a calculated one from the Alexandria database"}, "ground_state": {"method": "r²SCAN", "program": "dft", "energy_above_hull_meV_per_atom": 80, "magnetic_order": "ferromagnetic"}, "notes_on_the_results": {"notes": ["Spin–orbit coupling is added to the collinear state by second variation. In r²SCAN the spin moments within atomic spheres are Y 0.03, Fe 1.72, Si −0.06, B −0.11 μB.", "The spins lie in the plane at right angles to c. Along c they cost 0.0377 meV per magnetic atom more, so K = −0.149 MJ/m³, to within about 0.017 from the k-points and how they are summed.", "In meV per magnetic atom, the energy along a less that along c is made of −0.0187 from spin–orbit coupling in second variation with smearing, −0.0014 from removing the smearing and −0.0176 from the dipolar fields between the atoms (without a sample's shape). Half the change in each element's spin–orbit energy is Y +0.0035, Fe −0.0291, Si +0.0068, B +0.0001. That splits what two elements cause together equally between them, and would add up to the first part if second order were exact.", "Orbital moments are means over a site's atoms, projected on orthogonalised (Löwdin) atomic orbitals, in second variation, and positive where parallel to the atom's spin.", "As a magnet it has no easy axis, and so no magnetic hardness.", "The dipolar part is summed over the spin density of the run without spin–orbit coupling. It leaves out each atom's field on itself, taking an atom to be all the points that lie nearest to it. With touching spheres as the atoms, it would be −0.0137 meV per magnetic atom, in place of −0.0176.", "In its projected form, r²SCAN sees the spin density only along the direction that is being tested, so a tilt of the spins away from that direction has no exchange field. Symmetry lets the spins cant when they lie along some of these directions. The projected form leaves out the energy of that canting, which can exceed the whole anisotropy, and reverse its sign.", "The finest k-mesh has 4,000 points. The directions' energies are summed on it by tetrahedra, which have no smearing but converge more slowly with the k-mesh. The density, the spin and orbital moments and the elements' shares have a Gaussian smearing of 0.1 eV. The PAW data and the cutoff, of 561 eV, are the defaults of the DFT code."]}, "run_times": {"this_property": ["r²SCAN single point (6 atoms, 500 k-points, spin-polarised): 10 s on 4 vCPUs (Intel Xeon).", "NumPy and SciPy, dipolar sum over the spin density: 2 s on 4 vCPUs (Intel Xeon).", "r²SCAN single point with force-theorem magnetic anisotropy, continued from the converged state (6 atoms, 500 k-points, 4,000-point k-mesh for the non-self-consistent bands, spin-polarised): 62 s on 4 vCPUs (Intel Xeon).", "Together these used 4.9 vCPU-minutes."]}}